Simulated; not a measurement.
{"formula": "CaPdSn", "space_group": "P-62m", "property": "orbital make-up of the electronic states", "method": {"name": "r²SCAN, with Löwdin's projections of the states", "program": "our DFT code", "known_error": "In our tests on 61 crystals, our DFT code and VASP agreed within 0.05 eV on a centre and 1 point on a share nine times in ten, but another choice of orbitals often changes a share by 10 to 60% of itself, and typically moves a centre by 0.1 eV, or by 0.3 for an early metal's d and 0.7 for a metal's p."}, "notes": ["Our DFT code projects the states on free atoms' orbitals, made orthogonal by Löwdin's method, and our own script averages over energy, so counts and shares are approximate.", "A shell's centre is the mean energy of the middle 80% of its filled states, over all its element's atoms, and its marks are the means around their 10% and 90% points. Its count includes its share of the bonds, so a formally empty shell has one too.", "Energies are from the Fermi level, and states are counted down to −12 eV, or −17 for Sn 5s and Sn 5p. A shell may have gaps between its marks, so its centre is a mean and needn't be a level. Weight in a distant band can pull a mark far out, and the centre too.", "Densities of states are of both spins, and are converged to about 5%, except beside narrow peaks and in dips. Those at the Fermi level are averaged over about 0.1 eV, so beside a steep edge they take in its tail.", "The rest of the states lies in shells that aren't named, such as most elements' outer s, or in no orbital, as between the atoms. Most metals' empty p shells aren't projected on, so their neighbours' counts and shares take in part of that weight.", "The empty d shell of Ca is projected on for the shares, and not for the counts.", "The d shell of Ca is wide enough to take in part of the neighbours' states, so its weight at the Fermi level can be too high.", "These states are calculated without spin–orbit coupling, which would split Sn 5p."], "caution": "The crystal's structure or ground state is in some doubt; see the notes after the results.", "structure": {"cell": {"a": 7.415, "c": 4.22}, "sites": [["Ca", "3f", 0.409, 0, 0], ["Pd", "1a", 0, 0, 0], ["Pd", "2d", "1/3", "2/3", 0.5], ["Sn", "3g", 0.7473, 0, 0.5]], "relaxed_in": "r²SCAN", "starting_structure": "a calculated one from the Open Quantum Materials Database"}, "values": {"filled_shells": {"Pd 4d": {"electrons_per_atom": 9.5, "centre_eV": -3.22, "lower_mark_eV": -4.2, "upper_mark_eV": -2.2}, "Sn 5s": {"electrons_per_atom": 1.6, "centre_eV": -7.39, "lower_mark_eV": -9.4, "upper_mark_eV": -2.2}, "Sn 5p": {"electrons_per_atom": 3.2, "centre_eV": -2.62, "lower_mark_eV": -5.2, "upper_mark_eV": -0.5}}, "states_at_the_fermi_level_per_eV_per_atom": 0.43, "mean_states_per_eV_per_atom_in_ranges_from_the_fermi_level": {"−1.5 to 0 eV": 0.44, "−0.3 to 0 eV": 0.33, "0 to 0.3 eV": 0.48, "0 to 1.5 eV": 0.43}, "shares_at_the_fermi_level_percent": {"Sn 5p": 43, "Ca 3d": 28, "Pd 4d": 13, "Sn 5s": 2, "the rest": 14}, "states_at_the_fermi_level_per_eV_per_atom_of_its_element": {"Ca 3d": 0.35, "Pd 4d": 0.17, "Sn 5s": 0.028, "Sn 5p": 0.55}}, "ground_state": {"method": "r²SCAN", "program": "our DFT code", "energy_above_hull_meV_per_atom": 38, "magnetic_order": "none"}, "notes_on_the_results": {"notes": ["Within 1.5 eV of the Fermi level the density of states, per eV and atom and averaged over about 0.1 eV, is highest (0.68) at +0.40 eV. It stays above half of that from −0.13 to +0.72 eV. Within 1.5 eV of the Fermi level it is lowest (0.28) at +0.95 eV.", "The remaining notes are on the crystal's structure and ground state.", "The crystal lies 38 meV per atom above another structure of this formula, one from the Materials Project in space group Pnma."]}, "run_times": {"this_property": ["Our DFT code, r²SCAN single point with density of states, 2 runs (9 atoms, 324 k-points, 1,600-point k-mesh for the density of states): 27 to 31 s each on 16 vCPUs (AMD EPYC).", "Of these, the runs added for the analysis of the shells (methods run: r²SCAN) used 7.2 vCPU-minutes.", "Of these, the runs added for the analysis of the Fermi level (methods run: r²SCAN) used 8.3 vCPU-minutes.", "A calculation may also rest on runs that weren't added for it."]}}